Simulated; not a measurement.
{"formula": "Ba4In6O13", "space_group": "Iba2", "property": "electric field gradients and quadrupole couplings", "method": {"name": "r²SCAN", "program": "dft", "known_error": "In our tests on 74 crystals, 83 quadrupole couplings of various elements lay typically 10% from the measured ones, and within 25% four times in five, though small ones can be far off."}, "notes": ["The gradients are for atoms at rest. Vzz is the tensor's principal value of largest size. A coupling is the size of eQVzz/h, for the isotope's tabulated quadrupole moment Q (Stone, IAEA, INDC(NDS)-0833, 2021). A site's number counts its element's sites in the structure's order.", "Spin–orbit coupling is left out, which can move the gradients at and beside In. In our tests it moved some heavy elements' by next to nothing, and Bi's in Bi₂Se₃ by over half.", "The remaining notes are on the crystal's structure and ground state.", "The gap of an oxide of Zn, Cd, In or tetravalent Sn in r²SCAN is often half the real one."], "structure": {"cell": {"a": 11.88, "b": 21.011, "c": 5.821}, "sites": [["Ba", "8c", 0.1234, 0.3362, 0], ["Ba", "8c", 0.1312, 0.1559, 0.0068], ["In", "8c", 0.1061, 0.4524, 0.5024], ["In", "8c", 0.124, 0.2472, 0.5013], ["In", "8c", 0.1284, 0.0368, 0.5632], ["O", "4a", 0, 0, 0.2892], ["O", "8c", 0.0033, 0.2405, 0.7578], ["O", "8c", 0.0774, 0.4545, 0.8698], ["O", "8c", 0.1171, 0.3547, 0.4814], ["O", "8c", 0.1321, 0.1319, 0.498], ["O", "8c", 0.2195, 0.0351, 0.8966], ["O", "8c", 0.2494, 0.2472, 0.2501]], "relaxed_in": "r²SCAN", "starting_structure": "a calculated one from the Materials Project"}, "values": {"sites": {"Ba1": {"Vzz_1e21_V_per_m2": -8.48, "asymmetry": 0.43, "isotope": "137Ba", "quadrupole_coupling_size_MHz": 48.4, "highest_NQR_line_MHz": 24.9}, "Ba2": {"Vzz_1e21_V_per_m2": 9.04, "asymmetry": 0.79, "isotope": "137Ba", "quadrupole_coupling_size_MHz": 51.6, "highest_NQR_line_MHz": 28.3}, "In1": {"Vzz_1e21_V_per_m2": -14.6, "asymmetry": 0.6, "Vzz_axis": "towards a neighbouring O", "isotope": "115In", "quadrupole_coupling_size_MHz": 272, "highest_NQR_line_MHz": 44.0}, "In2": {"Vzz_1e21_V_per_m2": 18.9, "asymmetry": 0.08, "Vzz_axis": "towards a neighbouring O", "isotope": "115In", "quadrupole_coupling_size_MHz": 353, "highest_NQR_line_MHz": 58.8}, "In3": {"Vzz_1e21_V_per_m2": -12.2, "asymmetry": 0.71, "Vzz_axis": "at 13° to its shortest bond (to O)", "isotope": "115In", "quadrupole_coupling_size_MHz": 227, "highest_NQR_line_MHz": 36.2}, "O1": {"Vzz_1e21_V_per_m2": -2.91, "asymmetry": 0.22, "isotope": "17O", "quadrupole_coupling_size_MHz": 1.8, "highest_NQR_line_MHz": 0.535}, "O2": {"Vzz_1e21_V_per_m2": 7.53, "asymmetry": 0.18, "isotope": "17O", "quadrupole_coupling_size_MHz": 4.66, "highest_NQR_line_MHz": 1.39}, "O3": {"Vzz_1e21_V_per_m2": -6.18, "asymmetry": 0.68, "isotope": "17O", "quadrupole_coupling_size_MHz": 3.83, "highest_NQR_line_MHz": 1.07}, "O4": {"Vzz_1e21_V_per_m2": 8.89, "asymmetry": 0.06, "isotope": "17O", "quadrupole_coupling_size_MHz": 5.5, "highest_NQR_line_MHz": 1.65}, "O5": {"Vzz_1e21_V_per_m2": 9.53, "asymmetry": 0.09, "isotope": "17O", "quadrupole_coupling_size_MHz": 5.9, "highest_NQR_line_MHz": 1.77}, "O6": {"Vzz_1e21_V_per_m2": -6.97, "asymmetry": 0.14, "isotope": "17O", "quadrupole_coupling_size_MHz": 4.31, "highest_NQR_line_MHz": 1.29}, "O7": {"Vzz_1e21_V_per_m2": 7.6, "asymmetry": 0.21, "isotope": "17O", "quadrupole_coupling_size_MHz": 4.7, "highest_NQR_line_MHz": 1.4}}}, "ground_state": {"method": "r²SCAN", "program": "dft", "energy_above_hull_meV_per_atom": 32, "magnetic_order": "none"}, "notes_on_the_results": {"notes": ["By Löwdin's projections, In1's p orbital along the axis of Vzz holds 0.42 electrons, and the two across it 0.38 each on average; In2's p orbital along the axis of Vzz holds 0.40 electrons, and the two across it 0.43 each on average; In3's p orbital along the axis of Vzz holds 0.42 electrons, and the two across it 0.39 each on average. These counts move charge from anions to cations, so they compare only between sites with like neighbours, and to about 0.03 electron. So small an imbalance says little about the gradient."]}, "run_times": {"this_property": ["r²SCAN single point with electric field gradients (46 atoms, 64 k-points): 26 s on 16 vCPUs (AMD EPYC).", "r²SCAN single point (46 atoms, 64 k-points): 31 s on 16 vCPUs (AMD EPYC).", "Together these used 15 vCPU-minutes."]}}